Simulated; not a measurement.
{"material": "amorphous Zr₀.₉La₀.₁O₁.₁₉N₀.₅₁ on GaN", "family": "amorphous insulators on GaN and silicon carbide", "design": {"channel": "GaN", "host": "Zr", "guest": "La", "share": 0.1, "nitrogen": 0.3}, "what": "one periodic stack of amorphous Zr₀.₉La₀.₁O₁.₁₉N₀.₅₁ and GaN(0001), with two interfaces", "formula": "Ga120La4Zr36H18N142O54", "method": "Quenched from the melt with the learned potential PET-MAD, and partly relaxed in r²SCAN with the channel's inner planes held. The barriers use this stack's line-up, HSE06 edges for the channel, and dielectric-dependent PBE0 edges for the vibrating glass. The channel is two mirrored halves, whose backs are capped with hydrogen and face each other across a gap.", "check_against_measurements": {"summary": "Barriers for holes were compared with 18 photoemission values from three groups, mostly of simple oxides on GaN. A change of insulator within one group's values was 0.63 eV off, against 1.03 eV for predicting no change, but among the metal oxides alone it was hardly better than predicting no change. Barriers for electrons failed the same check (1.6 eV off, no better than no change), and oxynitrides, the interface's own dipole and the other properties are unchecked.", "properties": {"barrier for holes": {"bar": "missed, with an error in a change of 0.63 eV, where 0.5 was allowed and predicting no change gives 1.03", "least_change_taken_as_resolved": "0.65 eV"}}, "failed": {"barrier for electrons": "an error in a change of 1.63 eV, against a bar of 0.50 and 1.60 for predicting no change"}}, "known_limit": "Against 12 measured cases on GaN and SiC, ten of this method's conduction edges were within about 0.8 eV, as often high as low. MgO's was about 3 eV too low, and that of an oxide of Al and Ti 1.5 eV too high. So a change in the barrier for electrons between insulators was no better than predicting none.", "caveats": ["By our own rule, a cell is partly crystallised if its cations' strongest Bragg peak is over half a perfect crystal's. Glassy ones have 0.15 to 0.4 of it, and some lie between.", "The hybrid's gaps of these glasses can miss those of real films by about 2 eV either way. Silica's is 9.9 eV against a measured 8.9 (Afanas'ev and Stesmans, 2000), and MgO's barriers on GaN are 2.3 eV for holes and 0.1 for electrons, against a measured 1.2 and 2.8 (Supardan and colleagues, 2019)."], "against_photoemission": "This very pair wasn't compared. In the check's ZrO₂ on GaN, the insulator's conduction edge over the channel's valence edge is 0.32 eV below one group's measured value, and the barrier for holes is 0.75 eV above one group's measured value. Nitrogen moves the valence edge, and this design may miss by another amount.", "quench_ps": 13.8, "partly_crystallised": false, "strongest_bragg_peak_of_the_cations": 0.409, "barriers_ev": {"electrons": 0.701, "holes": -0.106}, "r2scan_gap_at_one_k_point_ev": 1.945, "largest_force_left_ev_angstrom": 0.089, "structure_from_learned_potential": {"lattice_angstrom": [[9.567, 5.524, 0.0], [-9.567, 5.524, 0.0], [0.0, 0.0, 46.966]], "sites_fractional": [["Ga", 0.9985, 0.4967, 0.5971], ["Ga", 0.1701, 0.8359, 0.5977], ["Ga", 0.0058, 0.0036, 0.5995], ["Ga", 0.167, 0.3366, 0.5962], ["Ga", 0.3346, 0.6689, 0.597], ["Ga", 0.336, 0.1645, 0.5951], ["Ga", 0.5015, 0.5044, 0.5976], ["Ga", 0.6701, 0.8339, 0.5971], ["Ga", 0.5026, 0.0003, 0.5977], ["Ga", 0.6684, 0.3335, 0.5955], ["Ga", 0.8379, 0.6681, 0.5966], ["Ga", 0.8356, 0.168, 0.6002], ["N", 0.1645, 0.6664, 0.5844], ["N", 0.3364, 0.9979, 0.5832], ["N", 0.1692, 0.1687, 0.5843], ["N", 0.3341, 0.501, 0.583], ["N", 0.5035, 0.8341, 0.5838], ["N", 0.5016, 0.3353, 0.5837], ["N", 0.6703, 0.668, 0.5839], ["N", 0.8386, 0.0032, 0.585], ["N", 0.6703, 0.167, 0.5841], ["N", 0.8343, 0.5006, 0.5833], ["N", 0.0043, 0.8381, 0.5841], ["N", 0.9981, 0.3316, 0.5836], ["Ga", 0.1663, 0.6666, 0.5424], ["Ga", 0.3338, 0.999, 0.5418], ["Ga", 0.1663, 0.1665, 0.5422], ["Ga", 0.3335, 0.5001, 0.5419], ["Ga", 0.5006, 0.8334, 0.5422], ["Ga", 0.5004, 0.3341, 0.5419], ["Ga", 0.667, 0.6669, 0.5421], ["Ga", 0.8345, 0.001, 0.5429], ["Ga", 0.6676, 0.1662, 0.5424], ["Ga", 0.8337, 0.5003, 0.5418], ["Ga", 0.0009, 0.8346, 0.5424], ["Ga", 0.999, 0.3326, 0.5421], ["N", 0.0, 0.5, 0.5285], ["N", 0.1667, 0.8333, 0.5285], ["N", 0.0, 0.0, 0.5285], ["N", 0.1667, 0.3333, 0.5285], ["N", 0.3333, 0.6667, 0.5285], ["N", 0.3333, 0.1667, 0.5285], ["N", 0.5, 0.5, 0.5285], ["N", 0.6667, 0.8333, 0.5285], ["N", 0.5, 0.0, 0.5285], ["N", 0.6667, 0.3333, 0.5285], ["N", 0.8333, 0.6667, 0.5285], ["N", 0.8333, 0.1667, 0.5285], ["Ga", 0.0, 0.5, 0.4868], ["Ga", 0.1667, 0.8333, 0.4868], ["Ga", 0.0, 0.0, 0.4868], ["Ga", 0.1667, 0.3333, 0.4868], ["Ga", 0.3333, 0.6667, 0.4868], ["Ga", 0.3333, 0.1667, 0.4868], ["Ga", 0.5, 0.5, 0.4868], ["Ga", 0.6667, 0.8333, 0.4868], ["Ga", 0.5, 0.0, 0.4868], ["Ga", 0.6667, 0.3333, 0.4868], ["Ga", 0.8333, 0.6667, 0.4868], ["Ga", 0.8333, 0.1667, 0.4868], ["N", 0.1667, 0.6667, 0.4732], ["N", 0.3333, 1.0, 0.4732], ["N", 0.1667, 0.1667, 0.4732], ["N", 0.3333, 0.5, 0.4732], ["N", 0.5, 0.8333, 0.4732], ["N", 0.5, 0.3333, 0.4732], ["N", 0.6667, 0.6667, 0.4732], ["N", 0.8333, 1.0, 0.4732], ["N", 0.6667, 0.1667, 0.4732], ["N", 0.8333, 0.5, 0.4732], ["N", 0.0, 0.8333, 0.4732], ["N", 1.0, 0.3333, 0.4732], ["Ga", 0.1667, 0.6667, 0.4315], ["Ga", 0.3333, 1.0, 0.4315], ["Ga", 0.1667, 0.1667, 0.4315], ["Ga", 0.3333, 0.5, 0.4315], ["Ga", 0.5, 0.8333, 0.4315], ["Ga", 0.5, 0.3333, 0.4315], ["Ga", 0.6667, 0.6667, 0.4315], ["Ga", 0.8333, 1.0, 0.4315], ["Ga", 0.6667, 0.1667, 0.4315], ["Ga", 0.8333, 0.5, 0.4315], ["Ga", 0.0, 0.8333, 0.4315], ["Ga", 1.0, 0.3333, 0.4315], ["N", 0.0, 0.5, 0.4179], ["N", 0.1667, 0.8333, 0.4179], ["N", 0.0, 0.0, 0.4179], ["N", 0.1667, 0.3333, 0.4179], ["N", 0.3333, 0.6667, 0.4179], ["N", 0.3333, 0.1667, 0.4179], ["N", 0.5, 0.5, 0.4179], ["N", 0.6667, 0.8333, 0.4179], ["N", 0.5, 0.0, 0.4179], ["N", 0.6667, 0.3333, 0.4179], ["N", 0.8333, 0.6667, 0.4179], ["N", 0.8333, 0.1667, 0.4179], ["Ga", 0.0, 0.5, 0.3762], ["Ga", 0.1667, 0.8333, 0.3762], ["Ga", 0.0, 0.0, 0.3762], ["Ga", 0.1667, 0.3333, 0.3762], ["Ga", 0.3333, 0.6667, 0.3762], ["Ga", 0.3333, 0.1667, 0.3762], ["Ga", 0.5, 0.5, 0.3762], ["Ga", 0.6667, 0.8333, 0.3762], ["Ga", 0.5, 0.0, 0.3762], ["Ga", 0.6667, 0.3333, 0.3762], ["Ga", 0.8333, 0.6667, 0.3762], ["Ga", 0.8333, 0.1667, 0.3762], ["N", 0.1667, 0.6667, 0.3626], ["N", 0.3333, 1.0, 0.3626], ["N", 0.1667, 0.1667, 0.3626], ["N", 0.3333, 0.5, 0.3626], ["N", 0.5, 0.8333, 0.3626], ["N", 0.5, 0.3333, 0.3626], ["N", 0.6667, 0.6667, 0.3626], ["N", 0.8333, 1.0, 0.3626], ["N", 0.6667, 0.1667, 0.3626], ["N", 0.8333, 0.5, 0.3626], ["N", 0.0, 0.8333, 0.3626], ["N", 1.0, 0.3333, 0.3626], ["H", 0.3333, 1.0, 0.3409], ["H", 0.1667, 0.1667, 0.3409], ["H", 0.3333, 0.5, 0.3409], ["H", 0.5, 0.8333, 0.3409], ["H", 0.6667, 0.6667, 0.3409], ["H", 0.6667, 0.1667, 0.3409], ["H", 0.8333, 0.5, 0.3409], ["H", 0.0, 0.8333, 0.3409], ["H", 1.0, 0.3333, 0.3409], ["Ga", 0.0009, 0.5039, 0.9997], ["Ga", 0.1665, 0.8358, 0.0065], ["Ga", 0.012, 0.0016, 0.9995], ["Ga", 0.1692, 0.3389, 0.0028], ["Ga", 0.3356, 0.6639, 0.0007], ["Ga", 0.3357, 0.1723, 0.9979], ["Ga", 0.5048, 0.5029, 0.0028], ["Ga", 0.6704, 0.8353, 0.0071], ["Ga", 0.4993, 0.997, 0.9971], ["Ga", 0.6665, 0.3323, 0.9976], ["Ga", 0.8373, 0.6701, 0.9979], ["Ga", 0.8426, 0.1744, 0.9964], ["N", 0.1694, 0.6692, 0.014], ["N", 0.3365, 0.0039, 0.0122], ["N", 0.1706, 0.171, 0.0141], ["N", 0.3369, 0.5027, 0.0158], ["N", 0.5025, 0.8353, 0.0138], ["N", 0.5041, 0.3331, 0.0139], ["N", 0.6739, 0.6709, 0.0146], ["N", 0.8413, 0.0047, 0.0111], ["N", 0.6688, 0.1638, 0.0108], ["N", 0.8316, 0.5004, 0.013], ["N", 0.9992, 0.8317, 0.0155], ["N", 0.0001, 0.3364, 0.014], ["Ga", 0.1663, 0.6651, 0.056], ["Ga", 0.3356, 0.0027, 0.0552], ["Ga", 0.1681, 0.1674, 0.0553], ["Ga", 0.3337, 0.5002, 0.0564], ["Ga", 0.4987, 0.8338, 0.0559], ["Ga", 0.5011, 0.3326, 0.0551], ["Ga", 0.6681, 0.6656, 0.0563], ["Ga", 0.8368, 0.0034, 0.0551], ["Ga", 0.6675, 0.167, 0.0536], ["Ga", 0.8324, 0.4996, 0.0545], ["Ga", 0.9981, 0.8324, 0.0564], ["Ga", 0.9994, 0.3336, 0.0553], ["N", 0.0, 0.5, 0.0689], ["N", 0.1667, 0.8333, 0.0689], ["N", 0.0, 0.0, 0.0689], ["N", 0.1667, 0.3333, 0.0689], ["N", 0.3333, 0.6667, 0.0689], ["N", 0.3333, 0.1667, 0.0689], ["N", 0.5, 0.5, 0.0689], ["N", 0.6667, 0.8333, 0.0689], ["N", 0.5, 0.0, 0.0689], ["N", 0.6667, 0.3333, 0.0689], ["N", 0.8333, 0.6667, 0.0689], ["N", 0.8333, 0.1667, 0.0689], ["Ga", 0.0, 0.5, 0.1106], ["Ga", 0.1667, 0.8333, 0.1106], ["Ga", 0.0, 0.0, 0.1106], ["Ga", 0.1667, 0.3333, 0.1106], ["Ga", 0.3333, 0.6667, 0.1106], ["Ga", 0.3333, 0.1667, 0.1106], ["Ga", 0.5, 0.5, 0.1106], ["Ga", 0.6667, 0.8333, 0.1106], ["Ga", 0.5, 0.0, 0.1106], ["Ga", 0.6667, 0.3333, 0.1106], ["Ga", 0.8333, 0.6667, 0.1106], ["Ga", 0.8333, 0.1667, 0.1106], ["N", 0.1667, 0.6667, 0.1242], ["N", 0.3333, 1.0, 0.1242], ["N", 0.1667, 0.1667, 0.1242], ["N", 0.3333, 0.5, 0.1242], ["N", 0.5, 0.8333, 0.1242], ["N", 0.5, 0.3333, 0.1242], ["N", 0.6667, 0.6667, 0.1242], ["N", 0.8333, 1.0, 0.1242], ["N", 0.6667, 0.1667, 0.1242], ["N", 0.8333, 0.5, 0.1242], ["N", 0.0, 0.8333, 0.1242], ["N", 1.0, 0.3333, 0.1242], ["Ga", 0.1667, 0.6667, 0.1659], ["Ga", 0.3333, 1.0, 0.1659], ["Ga", 0.1667, 0.1667, 0.1659], ["Ga", 0.3333, 0.5, 0.1659], ["Ga", 0.5, 0.8333, 0.1659], ["Ga", 0.5, 0.3333, 0.1659], ["Ga", 0.6667, 0.6667, 0.1659], ["Ga", 0.8333, 1.0, 0.1659], ["Ga", 0.6667, 0.1667, 0.1659], ["Ga", 0.8333, 0.5, 0.1659], ["Ga", 0.0, 0.8333, 0.1659], ["Ga", 1.0, 0.3333, 0.1659], ["N", 0.0, 0.5, 0.1795], ["N", 0.1667, 0.8333, 0.1795], ["N", 0.0, 0.0, 0.1795], ["N", 0.1667, 0.3333, 0.1795], ["N", 0.3333, 0.6667, 0.1795], ["N", 0.3333, 0.1667, 0.1795], ["N", 0.5, 0.5, 0.1795], ["N", 0.6667, 0.8333, 0.1795], ["N", 0.5, 0.0, 0.1795], ["N", 0.6667, 0.3333, 0.1795], ["N", 0.8333, 0.6667, 0.1795], ["N", 0.8333, 0.1667, 0.1795], ["Ga", 0.0, 0.5, 0.2212], ["Ga", 0.1667, 0.8333, 0.2212], ["Ga", 0.0, 0.0, 0.2212], ["Ga", 0.1667, 0.3333, 0.2212], ["Ga", 0.3333, 0.6667, 0.2212], ["Ga", 0.3333, 0.1667, 0.2212], ["Ga", 0.5, 0.5, 0.2212], ["Ga", 0.6667, 0.8333, 0.2212], ["Ga", 0.5, 0.0, 0.2212], ["Ga", 0.6667, 0.3333, 0.2212], ["Ga", 0.8333, 0.6667, 0.2212], ["Ga", 0.8333, 0.1667, 0.2212], ["N", 0.1667, 0.6667, 0.2348], ["N", 0.3333, 1.0, 0.2348], ["N", 0.1667, 0.1667, 0.2348], ["N", 0.3333, 0.5, 0.2348], ["N", 0.5, 0.8333, 0.2348], ["N", 0.5, 0.3333, 0.2348], ["N", 0.6667, 0.6667, 0.2348], ["N", 0.8333, 1.0, 0.2348], ["N", 0.6667, 0.1667, 0.2348], ["N", 0.8333, 0.5, 0.2348], ["N", 0.0, 0.8333, 0.2348], ["N", 1.0, 0.3333, 0.2348], ["H", 0.3333, 1.0, 0.2565], ["H", 0.1667, 0.1667, 0.2565], ["H", 0.3333, 0.5, 0.2565], ["H", 0.5, 0.8333, 0.2565], ["H", 0.6667, 0.6667, 0.2565], ["H", 0.6667, 0.1667, 0.2565], ["H", 0.8333, 0.5, 0.2565], ["H", 0.0, 0.8333, 0.2565], ["H", 1.0, 0.3333, 0.2565], ["O", 0.7414, 0.5262, 0.8437], ["Zr", 0.0144, 0.1846, 0.6621], ["Zr", 0.8146, 0.297, 0.7762], ["Zr", 0.4619, 0.2276, 0.7923], ["Zr", 0.3411, 0.7691, 0.7099], ["O", 0.5224, 0.9973, 0.6366], ["O", 0.8719, 0.7139, 0.7395], ["O", 0.0003, 0.5314, 0.8486], ["O", 0.6676, 0.2849, 0.8036], ["O", 0.4329, 0.1826, 0.7509], ["O", 0.1477, 0.3456, 0.6361], ["Zr", 0.0964, 0.1749, 0.7731], ["O", 0.1129, 0.0403, 0.8574], ["N", 0.9974, 0.5034, 0.9597], ["Zr", 0.4133, 0.5243, 0.7683], ["La", 0.4582, 0.9233, 0.8542], ["Zr", 0.1947, 0.9729, 0.827], ["N", 0.528, 0.5124, 0.7348], ["O", 0.9904, 0.2379, 0.7013], ["Zr", 0.0583, 0.4064, 0.8248], ["O", 0.7113, 0.873, 0.742], ["O", 0.3569, 0.2133, 0.9599], ["O", 0.3873, 0.6027, 0.6953], ["O", 0.1656, 0.2887, 0.9112], ["N", 0.5223, 0.8485, 0.9032], ["Zr", 0.3273, 0.5046, 0.657], ["N", 0.558, 0.3156, 0.697], ["O", 0.1794, 0.3631, 0.9637], ["N", 0.8553, 0.6835, 0.9581], ["O", 0.7142, 0.1549, 0.6943], ["N", 0.1951, 0.5778, 0.9038], ["Zr", 0.5566, 0.1506, 0.7219], ["N", 0.0966, 0.793, 0.8014], ["Zr", 0.5407, 0.861, 0.777], ["O", 0.1785, 0.6644, 0.6861], ["N", 0.2122, 0.4183, 0.7974], ["O", 0.5543, 0.8609, 0.6955], ["O", 0.8671, 0.6844, 0.6359], ["O", 0.0087, 0.9927, 0.7488], ["O", 0.3638, 0.8094, 0.8011], ["Zr", 0.038, 0.1204, 0.8844], ["O", 0.4846, 0.9712, 0.9579], ["Zr", 0.4823, 0.3291, 0.6551], ["Zr", 0.2857, 0.4746, 0.8844], ["Zr", 0.8201, 0.8152, 0.7701], ["N", 0.0272, 0.0158, 0.6421], ["N", 0.4841, 0.4212, 0.8], ["O", 0.794, 0.6618, 0.7963], ["Zr", 0.7322, 0.5069, 0.7167], ["N", 0.5922, 0.7174, 0.7895], ["N", 0.187, 0.8268, 0.9206], ["Zr", 0.8353, 0.5041, 0.9393], ["Zr", 0.0334, 0.3778, 0.9356], ["O", 0.5888, 0.1378, 0.8798], ["O", 0.7386, 0.3591, 0.7438], ["Zr", 0.6548, 0.9815, 0.6601], ["N", 0.3011, 0.3014, 0.6774], ["N", 0.4895, 0.4985, 0.6378], ["O", 0.2172, 0.8382, 0.8576], ["O", 0.8352, 0.9787, 0.6866], ["Zr", 0.1003, 0.684, 0.8873], ["Zr", 0.2998, 0.348, 0.8264], ["La", 0.6494, 0.7396, 0.8972], ["Zr", 0.9274, 0.6134, 0.8148], ["N", 0.2326, 0.1545, 0.8019], ["N", 0.1404, 0.3253, 0.8552], ["O", 0.0734, 0.9817, 0.9649], ["O", 0.6961, 0.8464, 0.6374], ["O", 0.1858, 0.7864, 0.74], ["N", 0.8674, 0.5051, 0.6883], ["O", 0.6753, 0.3282, 0.9576], ["Zr", 0.8013, 0.334, 0.6628], ["O", 0.406, 0.9759, 0.7065], ["O", 0.173, 0.8457, 0.6379], ["N", 0.3838, 0.7002, 0.7507], ["N", 0.4383, 0.5355, 0.8514], ["O", 0.8626, 0.3537, 0.9103], ["O", 0.6498, 0.0779, 0.7526], ["Zr", 0.3617, 0.2886, 0.7167], ["O", 0.3277, 0.6558, 0.6353], ["O", 0.4054, 0.0771, 0.8251], ["O", 0.9342, 0.9399, 0.9081], ["O", 0.6284, 0.9778, 0.8165], ["Zr", 0.3513, 0.7876, 0.9313], ["N", 0.9898, 0.5024, 0.7886], ["Zr", 0.8224, 0.0878, 0.7219], ["O", 0.5033, 0.5196, 0.9648], ["Zr", 0.1906, 0.011, 0.6626], ["O", 0.967, 0.4806, 0.637], ["O", 0.3501, 0.1464, 0.6348], ["O", 0.8784, 0.2358, 0.8185], ["Zr", 0.0738, 0.8753, 0.7251], ["O", 0.6606, 0.3303, 0.6361], ["Zr", 0.8012, 0.9967, 0.8316], ["Zr", 0.848, 0.8201, 0.6613], ["O", 0.4476, 0.4991, 0.9092], ["O", 0.7105, 0.6651, 0.6897], ["Zr", 0.03, 0.6586, 0.6621], ["O", 0.2504, 0.3142, 0.7487], ["N", 0.0196, 0.8274, 0.6842], ["O", 0.8703, 0.192, 0.9565], ["O", 0.7182, 0.8032, 0.8493], ["La", 0.7461, 0.3238, 0.8571], ["Zr", 0.0131, 0.8452, 0.9339], ["Zr", 0.5816, 0.6991, 0.713], ["O", 0.3374, 0.6693, 0.9626], ["La", 0.6632, 0.1232, 0.9268], ["O", 0.9123, 0.9845, 0.7992], ["Zr", 0.1937, 0.7001, 0.7772], ["Zr", 0.6167, 0.6031, 0.8254], ["N", 0.8396, 0.172, 0.6421], ["Zr", 0.3501, 0.3712, 0.9437], ["O", 0.9257, 0.2014, 0.7595], ["O", 0.9112, 0.64, 0.9036], ["O", 0.856, 0.0908, 0.87], ["O", 0.218, 0.0655, 0.7074]]}, "structure_after_r2scan": {"lattice_angstrom": [[9.567, 5.524, 0.0], [-9.567, 5.524, 0.0], [0.0, 0.0, 46.966]], "sites_fractional": [["Ga", 0.996, 0.4963, 0.5973], ["Ga", 0.1676, 0.8352, 0.598], ["Ga", 0.0035, 0.0031, 0.5998], ["Ga", 0.1645, 0.3362, 0.5962], ["Ga", 0.3326, 0.6683, 0.5968], ["Ga", 0.3333, 0.1636, 0.5952], ["Ga", 0.4984, 0.5035, 0.5978], ["Ga", 0.6681, 0.8339, 0.597], ["Ga", 0.5003, 0.0, 0.5973], ["Ga", 0.6658, 0.3332, 0.5956], ["Ga", 0.8355, 0.6682, 0.5966], ["Ga", 0.8329, 0.1678, 0.6], ["N", 0.1623, 0.6659, 0.5844], ["N", 0.3338, 0.9972, 0.5831], ["N", 0.1672, 0.1686, 0.5842], ["N", 0.3315, 0.5005, 0.5828], ["N", 0.5017, 0.8337, 0.5836], ["N", 0.4992, 0.3344, 0.5835], ["N", 0.6678, 0.6676, 0.5838], ["N", 0.8367, 0.003, 0.5848], ["N", 0.6679, 0.1671, 0.5838], ["N", 0.8321, 0.5005, 0.5833], ["N", 0.0025, 0.8379, 0.584], ["N", 0.996, 0.3319, 0.5835], ["Ga", 0.1659, 0.6666, 0.5426], ["Ga", 0.3334, 0.9988, 0.5419], ["Ga", 0.1659, 0.1665, 0.5424], ["Ga", 0.3331, 0.5, 0.5419], ["Ga", 0.5004, 0.8333, 0.5422], ["Ga", 0.5, 0.334, 0.542], ["Ga", 0.6667, 0.6668, 0.5423], ["Ga", 0.8345, 0.0011, 0.543], ["Ga", 0.6674, 0.1664, 0.5424], ["Ga", 0.8335, 0.5004, 0.5419], ["Ga", 0.0008, 0.8348, 0.5425], ["Ga", 0.9987, 0.3328, 0.5422], ["N", 0.0, 0.5, 0.5285], ["N", 0.1667, 0.8333, 0.5285], ["N", 0.0, 0.0, 0.5285], ["N", 0.1667, 0.3333, 0.5285], ["N", 0.3333, 0.6667, 0.5285], ["N", 0.3333, 0.1667, 0.5285], ["N", 0.5, 0.5, 0.5285], ["N", 0.6667, 0.8333, 0.5285], ["N", 0.5, 0.0, 0.5285], ["N", 0.6667, 0.3333, 0.5285], ["N", 0.8333, 0.6667, 0.5285], ["N", 0.8333, 0.1667, 0.5285], ["Ga", 0.0, 0.5, 0.4868], ["Ga", 0.1667, 0.8333, 0.4868], ["Ga", 0.0, 0.0, 0.4868], ["Ga", 0.1667, 0.3333, 0.4868], ["Ga", 0.3333, 0.6667, 0.4868], ["Ga", 0.3333, 0.1667, 0.4868], ["Ga", 0.5, 0.5, 0.4868], ["Ga", 0.6667, 0.8333, 0.4868], ["Ga", 0.5, 0.0, 0.4868], ["Ga", 0.6667, 0.3333, 0.4868], ["Ga", 0.8333, 0.6667, 0.4868], ["Ga", 0.8333, 0.1667, 0.4868], ["N", 0.1667, 0.6667, 0.4732], ["N", 0.3333, 1.0, 0.4732], ["N", 0.1667, 0.1667, 0.4732], ["N", 0.3333, 0.5, 0.4732], ["N", 0.5, 0.8333, 0.4732], ["N", 0.5, 0.3333, 0.4732], ["N", 0.6667, 0.6667, 0.4732], ["N", 0.8333, 1.0, 0.4732], ["N", 0.6667, 0.1667, 0.4732], ["N", 0.8333, 0.5, 0.4732], ["N", 0.0, 0.8333, 0.4732], ["N", 1.0, 0.3333, 0.4732], ["Ga", 0.1667, 0.6667, 0.4315], ["Ga", 0.3333, 1.0, 0.4315], ["Ga", 0.1667, 0.1667, 0.4315], ["Ga", 0.3333, 0.5, 0.4315], ["Ga", 0.5, 0.8333, 0.4315], ["Ga", 0.5, 0.3333, 0.4315], ["Ga", 0.6667, 0.6667, 0.4315], ["Ga", 0.8333, 1.0, 0.4315], ["Ga", 0.6667, 0.1667, 0.4315], ["Ga", 0.8333, 0.5, 0.4315], ["Ga", 0.0, 0.8333, 0.4315], ["Ga", 1.0, 0.3333, 0.4315], ["N", 0.0, 0.5, 0.4179], ["N", 0.1667, 0.8333, 0.4179], ["N", 0.0, 0.0, 0.4179], ["N", 0.1667, 0.3333, 0.4179], ["N", 0.3333, 0.6667, 0.4179], ["N", 0.3333, 0.1667, 0.4179], ["N", 0.5, 0.5, 0.4179], ["N", 0.6667, 0.8333, 0.4179], ["N", 0.5, 0.0, 0.4179], ["N", 0.6667, 0.3333, 0.4179], ["N", 0.8333, 0.6667, 0.4179], ["N", 0.8333, 0.1667, 0.4179], ["Ga", 0.0, 0.5, 0.3762], ["Ga", 0.1667, 0.8333, 0.3762], ["Ga", 0.0, 0.0, 0.3762], ["Ga", 0.1667, 0.3333, 0.3762], ["Ga", 0.3333, 0.6667, 0.3762], ["Ga", 0.3333, 0.1667, 0.3762], ["Ga", 0.5, 0.5, 0.3762], ["Ga", 0.6667, 0.8333, 0.3762], ["Ga", 0.5, 0.0, 0.3762], ["Ga", 0.6667, 0.3333, 0.3762], ["Ga", 0.8333, 0.6667, 0.3762], ["Ga", 0.8333, 0.1667, 0.3762], ["N", 0.1667, 0.6667, 0.3626], ["N", 0.3333, 1.0, 0.3626], ["N", 0.1667, 0.1667, 0.3626], ["N", 0.3333, 0.5, 0.3626], ["N", 0.5, 0.8333, 0.3626], ["N", 0.5, 0.3333, 0.3626], ["N", 0.6667, 0.6667, 0.3626], ["N", 0.8333, 1.0, 0.3626], ["N", 0.6667, 0.1667, 0.3626], ["N", 0.8333, 0.5, 0.3626], ["N", 0.0, 0.8333, 0.3626], ["N", 1.0, 0.3333, 0.3626], ["H", 0.3333, 1.0, 0.3409], ["H", 0.1667, 0.1667, 0.3409], ["H", 0.3333, 0.5, 0.3409], ["H", 0.5, 0.8333, 0.3409], ["H", 0.6667, 0.6667, 0.3409], ["H", 0.6667, 0.1667, 0.3409], ["H", 0.8333, 0.5, 0.3409], ["H", 0.0, 0.8333, 0.3409], ["H", 1.0, 0.3333, 0.3409], ["Ga", 0.9995, 0.4999, 0.9988], ["Ga", 0.1647, 0.8334, 0.0054], ["Ga", 0.0086, 0.9999, 0.9994], ["Ga", 0.1665, 0.3351, 0.0034], ["Ga", 0.3332, 0.6618, 0.9988], ["Ga", 0.3338, 0.1711, 0.9973], ["Ga", 0.5015, 0.5004, 0.0022], ["Ga", 0.6672, 0.832, 0.0067], ["Ga", 0.4958, 0.9957, 0.9967], ["Ga", 0.6649, 0.3318, 0.9973], ["Ga", 0.8359, 0.667, 0.998], ["Ga", 0.8339, 0.1668, 0.9985], ["N", 0.168, 0.6669, 0.0134], ["N", 0.3336, 0.0025, 0.0121], ["N", 0.1689, 0.1677, 0.0142], ["N", 0.3343, 0.5018, 0.0155], ["N", 0.4994, 0.8328, 0.0132], ["N", 0.5021, 0.3318, 0.0137], ["N", 0.671, 0.6677, 0.0144], ["N", 0.8377, 0.0005, 0.0123], ["N", 0.6639, 0.1621, 0.0115], ["N", 0.8314, 0.4979, 0.0131], ["N", 0.9984, 0.8309, 0.0152], ["N", 0.9964, 0.3318, 0.0142], ["Ga", 0.1662, 0.665, 0.0553], ["Ga", 0.3349, 0.0024, 0.0548], ["Ga", 0.1679, 0.1668, 0.0552], ["Ga", 0.3336, 0.5006, 0.056], ["Ga", 0.498, 0.8334, 0.0553], ["Ga", 0.5007, 0.3324, 0.0547], ["Ga", 0.6678, 0.6652, 0.056], ["Ga", 0.8361, 0.0024, 0.0553], ["Ga", 0.6663, 0.1668, 0.0538], ["Ga", 0.8325, 0.4992, 0.0543], ["Ga", 0.9983, 0.8324, 0.0561], ["Ga", 0.999, 0.3334, 0.0553], ["N", 0.0, 0.5, 0.0689], ["N", 0.1667, 0.8333, 0.0689], ["N", 0.0, 0.0, 0.0689], ["N", 0.1667, 0.3333, 0.0689], ["N", 0.3333, 0.6667, 0.0689], ["N", 0.3333, 0.1667, 0.0689], ["N", 0.5, 0.5, 0.0689], ["N", 0.6667, 0.8333, 0.0689], ["N", 0.5, 0.0, 0.0689], ["N", 0.6667, 0.3333, 0.0689], ["N", 0.8333, 0.6667, 0.0689], ["N", 0.8333, 0.1667, 0.0689], ["Ga", 0.0, 0.5, 0.1106], ["Ga", 0.1667, 0.8333, 0.1106], ["Ga", 0.0, 0.0, 0.1106], ["Ga", 0.1667, 0.3333, 0.1106], ["Ga", 0.3333, 0.6667, 0.1106], ["Ga", 0.3333, 0.1667, 0.1106], ["Ga", 0.5, 0.5, 0.1106], ["Ga", 0.6667, 0.8333, 0.1106], ["Ga", 0.5, 0.0, 0.1106], ["Ga", 0.6667, 0.3333, 0.1106], ["Ga", 0.8333, 0.6667, 0.1106], ["Ga", 0.8333, 0.1667, 0.1106], ["N", 0.1667, 0.6667, 0.1242], ["N", 0.3333, 1.0, 0.1242], ["N", 0.1667, 0.1667, 0.1242], ["N", 0.3333, 0.5, 0.1242], ["N", 0.5, 0.8333, 0.1242], ["N", 0.5, 0.3333, 0.1242], ["N", 0.6667, 0.6667, 0.1242], ["N", 0.8333, 1.0, 0.1242], ["N", 0.6667, 0.1667, 0.1242], ["N", 0.8333, 0.5, 0.1242], ["N", 0.0, 0.8333, 0.1242], ["N", 1.0, 0.3333, 0.1242], ["Ga", 0.1667, 0.6667, 0.1659], ["Ga", 0.3333, 1.0, 0.1659], ["Ga", 0.1667, 0.1667, 0.1659], ["Ga", 0.3333, 0.5, 0.1659], ["Ga", 0.5, 0.8333, 0.1659], ["Ga", 0.5, 0.3333, 0.1659], ["Ga", 0.6667, 0.6667, 0.1659], ["Ga", 0.8333, 1.0, 0.1659], ["Ga", 0.6667, 0.1667, 0.1659], ["Ga", 0.8333, 0.5, 0.1659], ["Ga", 0.0, 0.8333, 0.1659], ["Ga", 1.0, 0.3333, 0.1659], ["N", 0.0, 0.5, 0.1795], ["N", 0.1667, 0.8333, 0.1795], ["N", 0.0, 0.0, 0.1795], ["N", 0.1667, 0.3333, 0.1795], ["N", 0.3333, 0.6667, 0.1795], ["N", 0.3333, 0.1667, 0.1795], ["N", 0.5, 0.5, 0.1795], ["N", 0.6667, 0.8333, 0.1795], ["N", 0.5, 0.0, 0.1795], ["N", 0.6667, 0.3333, 0.1795], ["N", 0.8333, 0.6667, 0.1795], ["N", 0.8333, 0.1667, 0.1795], ["Ga", 0.0, 0.5, 0.2212], ["Ga", 0.1667, 0.8333, 0.2212], ["Ga", 0.0, 0.0, 0.2212], ["Ga", 0.1667, 0.3333, 0.2212], ["Ga", 0.3333, 0.6667, 0.2212], ["Ga", 0.3333, 0.1667, 0.2212], ["Ga", 0.5, 0.5, 0.2212], ["Ga", 0.6667, 0.8333, 0.2212], ["Ga", 0.5, 0.0, 0.2212], ["Ga", 0.6667, 0.3333, 0.2212], ["Ga", 0.8333, 0.6667, 0.2212], ["Ga", 0.8333, 0.1667, 0.2212], ["N", 0.1667, 0.6667, 0.2348], ["N", 0.3333, 1.0, 0.2348], ["N", 0.1667, 0.1667, 0.2348], ["N", 0.3333, 0.5, 0.2348], ["N", 0.5, 0.8333, 0.2348], ["N", 0.5, 0.3333, 0.2348], ["N", 0.6667, 0.6667, 0.2348], ["N", 0.8333, 1.0, 0.2348], ["N", 0.6667, 0.1667, 0.2348], ["N", 0.8333, 0.5, 0.2348], ["N", 0.0, 0.8333, 0.2348], ["N", 1.0, 0.3333, 0.2348], ["H", 0.3333, 1.0, 0.2565], ["H", 0.1667, 0.1667, 0.2565], ["H", 0.3333, 0.5, 0.2565], ["H", 0.5, 0.8333, 0.2565], ["H", 0.6667, 0.6667, 0.2565], ["H", 0.6667, 0.1667, 0.2565], ["H", 0.8333, 0.5, 0.2565], ["H", 0.0, 0.8333, 0.2565], ["H", 1.0, 0.3333, 0.2565], ["O", 0.7298, 0.5252, 0.8428], ["Zr", 0.0051, 0.182, 0.662], ["Zr", 0.804, 0.2967, 0.7759], ["Zr", 0.4469, 0.2261, 0.7915], ["Zr", 0.3307, 0.7665, 0.7092], ["O", 0.5172, 0.9961, 0.6359], ["O", 0.8612, 0.7128, 0.7388], ["O", 0.9898, 0.5348, 0.8482], ["O", 0.6526, 0.2813, 0.8025], ["O", 0.4205, 0.1792, 0.75], ["O", 0.1405, 0.3431, 0.6357], ["Zr", 0.0814, 0.172, 0.7716], ["O", 0.0646, 0.0271, 0.8527], ["N", 0.9966, 0.4899, 0.959], ["Zr", 0.4024, 0.5252, 0.768], ["La", 0.438, 0.9203, 0.8535], ["Zr", 0.1724, 0.9729, 0.8247], ["N", 0.517, 0.5096, 0.7342], ["O", 0.9785, 0.2393, 0.7005], ["Zr", 0.0482, 0.4095, 0.8252], ["O", 0.7026, 0.873, 0.7413], ["O", 0.3496, 0.2099, 0.9592], ["O", 0.3782, 0.6021, 0.6951], ["O", 0.1433, 0.2919, 0.911], ["N", 0.528, 0.8688, 0.9042], ["Zr", 0.3193, 0.5018, 0.6573], ["N", 0.549, 0.3129, 0.6967], ["O", 0.1701, 0.3495, 0.9645], ["N", 0.8558, 0.6764, 0.9587], ["O", 0.7027, 0.151, 0.6934], ["N", 0.235, 0.6317, 0.8943], ["Zr", 0.5439, 0.1458, 0.7213], ["N", 0.0837, 0.7936, 0.7987], ["Zr", 0.5304, 0.8612, 0.7769], ["O", 0.1692, 0.6577, 0.6851], ["N", 0.2057, 0.4297, 0.7971], ["O", 0.5459, 0.8587, 0.6949], ["O", 0.8592, 0.6851, 0.6356], ["O", 0.9972, 0.993, 0.7475], ["O", 0.3512, 0.8046, 0.8008], ["Zr", 0.0193, 0.1181, 0.8832], ["O", 0.4735, 0.9697, 0.9581], ["Zr", 0.4744, 0.3263, 0.6553], ["Zr", 0.2791, 0.4795, 0.8832], ["Zr", 0.809, 0.8135, 0.7697], ["N", 0.0215, 0.0145, 0.6417], ["N", 0.4717, 0.4218, 0.7993], ["O", 0.7806, 0.6585, 0.7954], ["Zr", 0.7229, 0.5055, 0.7169], ["N", 0.582, 0.7165, 0.7884], ["N", 0.1749, 0.825, 0.9212], ["Zr", 0.8382, 0.4997, 0.9388], ["Zr", 0.0021, 0.333, 0.9389], ["O", 0.569, 0.1387, 0.8781], ["O", 0.7301, 0.3583, 0.743], ["Zr", 0.6459, 0.9785, 0.6601], ["N", 0.2939, 0.2997, 0.6769], ["N", 0.481, 0.4952, 0.6375], ["O", 0.1962, 0.8498, 0.8564], ["O", 0.8291, 0.9812, 0.6856], ["Zr", 0.0945, 0.6941, 0.8855], ["Zr", 0.2878, 0.3507, 0.8253], ["La", 0.6401, 0.7458, 0.8964], ["Zr", 0.9164, 0.6147, 0.814], ["N", 0.2195, 0.1582, 0.8005], ["N", 0.13, 0.3264, 0.8544], ["O", 0.0545, 0.982, 0.9635], ["O", 0.691, 0.8467, 0.6369], ["O", 0.1777, 0.7822, 0.739], ["N", 0.856, 0.5031, 0.6876], ["O", 0.6738, 0.3309, 0.9577], ["Zr", 0.7928, 0.3314, 0.6629], ["O", 0.3948, 0.974, 0.7042], ["O", 0.166, 0.8433, 0.6378], ["N", 0.377, 0.7012, 0.7499], ["N", 0.4287, 0.532, 0.8511], ["O", 0.8585, 0.339, 0.9112], ["O", 0.6375, 0.0742, 0.7516], ["Zr", 0.3532, 0.2895, 0.7169], ["O", 0.3247, 0.6538, 0.6349], ["O", 0.3853, 0.0741, 0.8234], ["O", 0.9194, 0.9355, 0.907], ["O", 0.6169, 0.9763, 0.817], ["Zr", 0.3432, 0.7868, 0.9296], ["N", 0.9766, 0.5014, 0.7883], ["Zr", 0.8123, 0.0865, 0.7216], ["O", 0.4954, 0.5149, 0.9644], ["Zr", 0.1843, 0.0092, 0.6629], ["O", 0.9594, 0.4797, 0.6367], ["O", 0.3427, 0.1441, 0.6345], ["O", 0.8677, 0.2373, 0.818], ["Zr", 0.0656, 0.874, 0.7252], ["O", 0.6538, 0.3287, 0.6357], ["Zr", 0.7928, 0.9981, 0.8312], ["Zr", 0.8397, 0.8181, 0.6616], ["O", 0.4342, 0.4954, 0.909], ["O", 0.7005, 0.6659, 0.6895], ["Zr", 0.0207, 0.6561, 0.6623], ["O", 0.2363, 0.314, 0.7477], ["N", 0.0122, 0.8262, 0.6841], ["O", 0.8473, 0.1659, 0.9587], ["O", 0.7064, 0.8034, 0.8485], ["La", 0.7292, 0.3187, 0.8544], ["Zr", 0.9994, 0.8412, 0.9335], ["Zr", 0.5716, 0.6977, 0.7133], ["O", 0.3313, 0.664, 0.9606], ["La", 0.641, 0.1131, 0.9244], ["O", 0.8984, 0.9854, 0.7976], ["Zr", 0.183, 0.6951, 0.7765], ["Zr", 0.606, 0.6013, 0.825], ["N", 0.8328, 0.1705, 0.6415], ["Zr", 0.3415, 0.369, 0.9434], ["O", 0.9143, 0.2026, 0.7585], ["O", 0.9016, 0.6327, 0.9035], ["O", 0.8403, 0.0931, 0.87], ["O", 0.207, 0.064, 0.7069]]}, "definitions": "The barrier for holes is the channel's valence edge less the insulator's, and that for electrons is the insulator's conduction edge less the channel's. By our own rule, the glass's valence edge passes over one filled level for every 20 anions, which in oxides usually puts it 0.2 to 0.7 eV under the highest, and with nitrogen can put it further. Its conduction edge passes over up to as many empty levels that are spread over fewer than ten atoms.", "run_times": ["r²SCAN and HSE06 on the channel's crystal (4 atoms): 11 s on 16 vCPUs (Intel Xeon).", "melt, quench and vibrations of the glass with PET-MAD, 6 runs (105 atoms): 1,025 to 2,297 s each on 4 vCPUs (AMD EPYC, Intel Xeon).", "r²SCAN relaxation of the glass in the DFT code, 6 runs (105 atoms): 281 to 711 s each on 16 vCPUs (AMD EPYC, Intel Xeon).", "levels of the glass in the DFT code, once with HSE06 and twice with dielectric-dependent PBE0, 6 runs (105 atoms): 314 to 568 s each on 16 vCPUs (AMD EPYC, Intel Xeon).", "melt and quench of the insulator on the channel with PET-MAD, 10 runs (284 atoms): 699 to 1,599 s each on 16 vCPUs (AMD EPYC, Intel Xeon).", "r²SCAN relaxation of the stack in the DFT code, 10 runs (374 atoms): 461 to 2,555 s each on 16 vCPUs (AMD EPYC, Intel Xeon)."]}